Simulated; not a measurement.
{"formula": "K2Mn(SO4)F3", "space_group": "Pbcn", "property": "band gap", "method": {"name": "HSE06, without phonons or spin–orbit coupling", "program": "dft", "known_error": "In our tests on 44 magnetic insulators of 3d metals, HSE06 missed the measured gap, mostly an edge of absorption, by 0.7 eV on average, and was usually too wide."}, "notes": ["Excitations within a partly filled d shell can absorb light far below this gap.", "Coordinates of k are in the reciprocal axes of the conventional cell.", "The remaining notes are on the crystal's structure and ground state.", "r²SCAN+U can choose the wrong magnetic order, or give one to a crystal that really has none."], "values": {"band_gap_eV": 3.63, "gap_type": "indirect", "valence_top_at": "zone-boundary point k = (0, 0, 0.5)", "conduction_bottom_at": "Γ", "least_direct_gap_eV": 3.68, "least_direct_gap_at": "zone-boundary point k = (0, 0, 0.5)", "sizes_of_the_largest_moments_within_atomic_spheres_μB": {"Mn": 3.25}}, "structure": {"cell": {"a": 10.744, "b": 8.431, "c": 7.282}, "sites": [["K", "8d", 0.1905, 0.3261, 0.1924], ["Mn", "4a", 0, 0, 0], ["S", "4c", 0, 0.6898, 0.25], ["O", "8d", 0.0617, 0.2046, 0.6095], ["O", "8d", 0.0976, 0.4044, 0.8363], ["F", "4c", 0, 0.1159, 0.25], ["F", "8d", 0.1625, 0.058, 0.9734]], "relaxed_in": "r²SCAN+U (U = 1.7 eV on Mn)", "starting_structure": "a measured one from the Crystallography Open Database"}, "ground_state": {"method": "r²SCAN+U", "program": "dft", "energy_above_hull_meV_per_atom": 0, "band_gap_eV": 1.98, "magnetic_order": "antiferromagnetic"}, "run_times": {"this_property": ["HSE06 single point with band energies (44 atoms, 18 k-points, bands at 6 k-points, spin-polarised): 76 s on 32 vCPUs (AMD EPYC)."]}}